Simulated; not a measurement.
{"formula": "YNi4Zn", "space_group": "P-6m2", "property": "relaxed structure and formation energy", "method": {"name": "r²SCAN", "program": "dft", "known_error": "On alloys and other crystals with few anions or none in our tests, it missed measured formation enthalpies by 0.05 eV per atom and volumes by 1.5% on average. Its competing phases and elements may have used any of our builds. Put on one zero, their energies agreed within 0.13 meV per atom in nine of ten, but about one magnetic run in fifty ended in another state."}, "notes": ["A learned potential took the relaxation's first steps, and DFT finished it. No distortion of lower symmetry was looked for, except any that an order of spins or orbitals brings, so the crystal may be unstable against one.", "The hull is built from a list of measured and predicted phases of these elements, in the same method. Most of those were relaxed by a learned potential and then loosely by DFT, which in a few left the potential's cell as it was.", "In our tests the cohesive energies of 22 transition metals missed by 0.4 eV per atom on average, and a compound carries its elements' errors in proportion.", "The states at the Fermi level are averaged over about 0.1 eV.", "A label such as Ni1 counts that element's sites, in the structure's order.", "The formation energy is relative to hcp Y (ferromagnetic in r²SCAN, unlike the real metal; the moments lower that metal by about 40 meV per Y atom), ferromagnetic fcc Ni and hcp Zn."], "caution": "Some of these results are doubtful; see the notes after them.", "values": {"formation_energy_eV_per_atom": -0.331, "energy_above_hull_meV_per_atom": 23, "cohesive_energy_eV_per_atom": 4.37, "band_gap_eV": 0.0, "states_at_fermi_level_per_eV_per_atom": 0.81, "unenhanced_sommerfeld_coefficient_mJ_per_K2_per_mol_of_atoms": 1.9, "density_g_per_cm3": 7.84, "volume_Å3_per_atom": 13.73, "magnetic_order": "ferromagnetic", "kind_of_order_is_decided_in_this_method": false, "net_moment_μB_per_formula_unit": 0.24, "dimensions_of_bonding": 3, "is_polar": false, "nearest_neighbours_Å": {"Ni–Ni": 2.4, "Ni–Zn": 2.43, "Y–Ni": 2.85}, "neighbours": {"Y": "15 Ni (3 at 2.85 and 12 at 3.15 Å) and 3 Zn at 2.85 Å", "Ni1": "6 Ni at 2.40 Å, 3 Y at 2.85 Å and 3 Zn at 2.85 Å", "Ni2": "6 Ni (2 at 2.40, 2 at 2.43 and 2 at 2.51 Å), 2 Zn at 2.43 Å and 4 Y at 3.15 Å [icosahedron]", "Zn": "9 Ni (6 at 2.43 and 3 at 2.85 Å) and 3 Y at 2.85 Å"}, "shortest_distances_of_other_pairs_Å": {"Y–Y": 3.9, "Zn–Zn": 3.9}, "lowest_mixture_of_other_formulas": [{"formula": "Y2Ni7Zn3", "space_group": "P2/m", "share_of_atoms": 0.667, "formation_energy_eV_per_atom": -0.374, "structure_is_by_analogy": true}, {"formula": "YNi5", "space_group": "P6/mmm", "share_of_atoms": 0.333, "formation_energy_eV_per_atom": -0.292, "structure_is_from": "the Materials Project"}], "energy_above_that_mixture_meV_per_atom": 16}, "structure": {"cell": {"a": 4.938, "c": 3.9}, "sites": [["Y", "1a", 0, 0, 0], ["Ni", "1c", "1/3", "2/3", 0], ["Ni", "3k", 0.4975, 0.5025, 0.5], ["Zn", "1e", "2/3", "1/3", 0]], "relaxed_in": "r²SCAN", "before_relaxation": {"source": "a guess, made by putting other elements into another crystal's structure, and relaxing or resizing it with learned potentials", "space_group": "P-6m2", "cell": {"a": 4.947, "c": 3.885}, "sites": [["Y", "1a", 0, 0, 0], ["Ni", "1c", "1/3", "2/3", 0], ["Ni", "3k", 0.4974, 0.5026, 0.5], ["Zn", "1e", "2/3", "1/3", 0]]}}, "notes_on_the_results": {"notes": ["The crystal lies 23 meV per atom above another structure of this formula, one built by analogy with a form of TbNi₄Al, in space group Cmmm. That structure has a formation energy of −0.354 eV per atom and 13.7 Å³ per atom, and is listed with 6 atoms in its primitive cell. On its own mesh of k-points, that structure's gap is zero in r²SCAN.", "The relaxed crystal is itself among the listed phases, one built by analogy with a form of CeNi₄Zn.", "The magnetic order is undecided, since the lowest states are too close to rank with confidence. DFT often gives a metal weak moments that the real one lacks, so this one's may not be real."]}, "run_times": {"relaxation_and_ground_state": ["The learned potential PET-OMat, first guess at the structure, which DFT may not use (6 atoms): 7 s on 4 vCPUs (AMD EPYC).", "r²SCAN single point, 12 runs: from 8 s (6 atoms, 490 k-points, light settings) to 55 s (6 atoms, 1,300 k-points, spin-polarised) on 4 vCPUs (Intel Xeon), summing to 4.2 min.", "r²SCAN relaxation (6 atoms, 640 k-points, 6 steps): 30 s on 4 vCPUs (Intel Xeon).", "r²SCAN relaxation (6 atoms, 1,300 k-points, spin-polarised, 4 steps): 19 s on 16 vCPUs (Intel Xeon).", "r²SCAN single point with band energies (6 atoms, 1,300 k-points, bands at 213 k-points, spin-polarised): 22 s on 16 vCPUs (Intel Xeon).", "Together these used 30 vCPU-minutes."]}}